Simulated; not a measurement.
{"formula": "Bi2Se2S", "space_group": "Pnma", "property": "point defect", "of": {"defect": "Se vacancy", "site": ["Se", "4c", 0.2217, 0.25, 0.2994]}, "method": {"name": "DD-RSH-CAM supercell at one k-point, with the atoms held where r²SCAN+rVV10 left them after a search in PBEsol, and corrected for its size", "program": "VASP 6.6.1, with our DFT code for the band gap and the permittivities, and pydefect 0.10.1 for the correction", "known_error": "Seven anion vacancies' levels were 0.2 eV from measured ones on average."}, "notes": ["Charges from +2 to 0 were calculated, in a supercell of 60 atoms whose images lie 11.4 Å apart. There, at one mean-value k-point, away from Γ, VASP relaxed seven defect structures with PBEsol, and then, with r²SCAN+rVV10, the best at each charge that the defect held. A relaxation stops, often at its first step in the second functional, once it is predicted to gain under 4 meV more in the first or 8 meV in the second, and that gain is counted. One that runs out of steps may have up to 50 meV left. The size correction (after Kumagai and Oba) uses a static permittivity of 21 to 110 by axis. Of two sites it is on the one that is lowest at a charge of +2, by 0.43 eV in PBEsol. Its other charges were started only there, and on another site its levels may differ.", "The remaining notes are on the crystal's structure and ground state.", "Without spin–orbit coupling, the gap in r²SCAN+rVV10 of a compound of Pb, Bi or Po can be far wider than the real one, as it is in PbTe and Bi₂Te₃.", "With spin–orbit coupling a gap in r²SCAN+rVV10 is usually too narrow, so it needn't be nearer the real one than the gap without."], "caution": "Some of these results are doubtful; see the notes after them.", "structure": {"cell": {"a": 11.651, "b": 4.084, "c": 11.366}, "sites": [["Bi", "4c", 0.0131, 0.25, 0.1656], ["Bi", "4c", 0.3387, 0.25, 0.9627], ["Se", "4c", 0.0526, 0.25, 0.6337], ["Se", "4c", 0.2217, 0.25, 0.2994], ["S", "4c", 0.3815, 0.25, 0.5546]], "relaxed_in": "r²SCAN+rVV10", "starting_structure": "a calculated one from the Materials Project"}, "values": {"host_band_gap_eV": 1.47, "stable_charges": [2, 0], "further_charges_may_be_stable": true, "transition_levels": [{"charges": "+2/0", "above_valence_band_eV": 1.36, "below_conduction_band_eV": 0.11}]}, "ground_state": {"method": "r²SCAN+rVV10", "program": "our DFT code", "energy_above_hull_meV_per_atom": 9, "magnetic_order": "none"}, "notes_on_the_results": {"notes": ["VASP then ran DD-RSH-CAM on two of the defect's structures and on the perfect cell, with the atoms held. Those are the states that were stable in r²SCAN or might become so, and the hybrid hasn't tested any other charge. The valence-band top is the perfect cell's highest level, moved by r²SCAN's step from its k-point to the true top, and the gap of 1.5 eV is DD-RSH-CAM's by our DFT code. These values leave out spin–orbit coupling, which narrows the ground state's gap by 0.47 eV. DD-RSH-CAM's share of exact exchange falls from 100% at short range to 7% at long range, which is the inverse of the crystal's electronic permittivity, and is half way between at 0.4 Å.", "As the Fermi level rises through the gap, the defect's charge seems to go from +2 to 0. (+2/0) lies 1.36 eV above the valence-band top and 0.11 eV below the conduction-band bottom. It takes more than one electron at once (negative U), and there the charge +1 lies 0.10 eV higher by a hydrogen-like estimate. No negative state was found to be stable in the gap.", "Counting from the valence-band top, the study from r²SCAN+rVV10's energies, in HSE06's gap of 1.5 eV, has (+2/0) at 1.29 eV. That puts (+2/0) 0.25 eV below HSE06's conduction-band bottom.", "At a charge of +2, its 4 nearest Bi (at first 2.85 to 3.42 Å away) move by 0.1 to 0.4 Å outwards, and its nearest S (at first 3.45 Å away) moves about 0.15 Å inwards. At a charge of 0, its 4 nearest Bi (at first 2.85 to 3.42 Å away) move by up to 0.3 Å outwards and 0.4 Å inwards, and its nearest S (at first 3.45 Å away) moves about 0.05 Å inwards.", "No run was made at a negative charge, since the search stops where PBEsol shows no level of the defect's own for more electrons, so such a state isn't ruled out.", "The study in r²SCAN has these doubts, which the hybrid hasn't tested. With the Fermi level at the conduction-band bottom, S on Se's site and a distant vacancy of S together cost 0.8 eV less, so there this vacancy may turn into such a pair. A separate search, for the crystal's doping limits, found this defect lower, with a formation energy at the valence-band top of 4.15 eV at a charge of −2, though perhaps on another site. So a stable charge or a level may be missing or wrong here.", "The remaining notes are on the crystal's structure and ground state.", "The crystal lies 9 meV per atom above another structure of this formula, one built by analogy with a form of Bi₂Te₂S, in space group R-3m.", "The ground state's band edges weren't searched for again with spin–orbit coupling, so its gap with that may be too wide."]}, "run_times": {"this_property": ["Our DFT code, r²SCAN DFPT permittivity and Born charges with their ground state (20 atoms, 40 k-points, further k-points of its own for the field's response): 9.6 min on 4 vCPUs (Intel Xeon 6975P-C).", "Our DFT code, RPA@r²SCAN dielectric matrix at one q-point with its ground state (20 atoms, 2 k-points, 2,256 empty bands, 100 eV screening cutoff): 1.8 min on 16 vCPUs (AMD EPYC).", "Our DFT code, DD-RSH-CAM single point (20 atoms, 32 k-points): 3.0 min on 32 vCPUs (AMD EPYC).", "Our DFT code, DD-RSH-CAM's screened stand-in single point with band energies (20 atoms, 32 k-points, bands at 4 k-points): 4.1 min on 32 vCPUs (AMD EPYC).", "Our DFT code, r²SCAN single point, 2 runs (20 atoms): 18 s (20 k-points) and 24 s (84 k-points) on 4 vCPUs.", "Our DFT code, r²SCAN single point with band energies, 3 runs (20 atoms, 20 k-points): from 26 s (bands at 24 k-points) to 33 s (bands at 18 k-points) on 4 vCPUs (Intel Xeon), summing to 91 s.", "Our DFT code, HSE06 single point with band energies (20 atoms, 32 k-points, bands at 4 k-points): 3.4 min on 32 vCPUs (AMD EPYC).", "Our DFT code, r²SCAN single point with band energies (20 atoms, 63 k-points, bands at 4 k-points): 36 s on 4 vCPUs (AMD EPYC).", "Our DFT code, r²SCAN DFPT Γ-point phonons, permittivity and Born charges with their ground state (20 atoms, 40 k-points, further k-points of its own for the field's response): 3.8 min on 16 vCPUs (AMD EPYC).", "pydefect, finite-size charge corrections, 7 runs: 2 to 4 s each on 4 vCPUs (AMD EPYC), summing to 19 s.", "Its runs, timed or not, include those on the perfect crystal, and the semilocal search for the defect's structures."]}}